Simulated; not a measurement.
{"formula": "TiFeIrAl", "space_group": "F-43m", "property": "Mössbauer parameters", "of": {"nucleus": "193Ir"}, "method": {"name": "r²SCAN", "program": "dft", "known_error": "In our tests its isomer shifts missed 7 measured ones by 0.12 mm/s on average, of a range of 2.5, but none was in an alloy."}, "notes": ["The parameters are for atoms at rest. They are calculated with harder PAW data than usual. Velocities are for the γ ray of 73 keV.", "The isomer shift is against Ir metal, from the density at the nucleus by a straight line that is fitted to the measured shifts of 7 sites. So few sites make the known error itself unsure, and five of them are complex ions, which we calculated in salts of our own choice.", "The values leave out spin–orbit coupling.", "The remaining notes are on the crystal's structure and ground state.", "In an intermetallic compound, boride, carbide or silicide of a transition metal, the gap in r²SCAN can be too wide as well as too narrow."], "values": {"sites": {"Ir": {"isomer_shift_mm_per_s": 1.02, "quadrupole_splitting_mm_per_s": 0}}}, "structure": {"cell": {"a": 5.946}, "sites": [["Ti", "4a", 0, 0, 0], ["Fe", "4c", 0.25, 0.25, 0.25], ["Ir", "4d", 0.75, 0.75, 0.75], ["Al", "4b", 0.5, 0.5, 0.5]], "relaxed_in": "r²SCAN", "starting_structure": "a calculated one from the Open Quantum Materials Database"}, "ground_state": {"method": "r²SCAN", "program": "dft", "energy_above_hull_meV_per_atom": 0, "magnetic_order": "none"}, "notes_on_the_results": {"notes": ["By Löwdin's projections, Ir's d orbitals hold 8.05 electrons. These counts move charge from anions to cations, so they compare only between sites with like neighbours, and to about 0.03 electron."]}, "run_times": {"this_property": ["r²SCAN single point with electric field gradients (4 atoms, 9×9×9 k-mesh, 800 eV cutoff): 8 s on 4 vCPUs (AMD EPYC).", "r²SCAN single point (4 atoms, 9×9×9 k-mesh): 5 s on 4 vCPUs (AMD EPYC).", "Together these used 52 vCPU-seconds."]}}